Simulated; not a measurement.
{"formula": "RhSCl", "space_group": "P3m1", "property": "spin–orbit splittings at the band edges", "method": {"name": "r²SCAN with spin–orbit coupling", "program": "dft", "known_error": "In our tests on 11 semiconductors with no atom heavier than tellurium, r²SCAN's split-off energies were typically 5% under the measured ones (in Carrier and Wei, arXiv:cond-mat/0403409), while its gaps are usually too narrow, and its spin splittings have had only one test against measurement (Sakano et al., arXiv:1205.3005)."}, "notes": ["The bands, and so the gap, were made self-consistent with spin–orbit coupling, with no atom moved.", "Coordinates of k are in the reciprocal axes of the conventional cell.", "The remaining notes are on the crystal's structure and ground state.", "In our tests on compounds of Rh, Ir, Pd, Pt or Au with oxygen or a halogen, the gap in r²SCAN+rVV10 was typically 30 to 50% narrower than HSE06's, which may itself be too wide."], "caution": "The crystal's structure or ground state is in some doubt; see the notes after the results.", "structure": {"cell": {"a": 3.384, "c": 5.791}, "sites": [["Rh", "1a", 0, 0, 0], ["S", "1b", "1/3", "2/3", 0.2054], ["Cl", "1c", "2/3", "1/3", 0.729]], "relaxed_in": "r²SCAN+rVV10", "starting_structure": "a calculated one from the Alexandria database"}, "values": {"r²SCAN_gap_without_the_coupling_eV": 1.49, "r²SCAN_gap_with_the_coupling_eV": 1.38, "valence_top_at": "near k = (0, 0.17, 0.37)", "conduction_bottom_at": "near k = (0.31, 0.31, 0)", "valence_spin_splitting_meV": 83, "conduction_spin_splitting_meV": 100}, "ground_state": {"method": "r²SCAN+rVV10", "program": "dft", "energy_above_hull_meV_per_atom": 11, "magnetic_order": "none"}, "notes_on_the_results": {"notes": ["Without the coupling, neither edge is a threefold level that lies clear of the other bands, so no split-off energy is given.", "Spins at the valence edge: the band's two branches lie 83 meV apart. The edge is a valley away from the k-points at which time reversal makes them meet, so it has no linear coefficient. Of such points the band comes nearest to the edge at Γ, 116 meV lower, near which its branches part by 2αk, with α of 0.09 eV Å across [0 0 1] and next to nothing along it.", "Spins at the conduction edge: the band's two branches lie 104 meV apart. The edge is a valley away from the k-points at which time reversal makes them meet, so it has no linear coefficient.", "The remaining notes are on the crystal's structure and ground state.", "The crystal lies 11 meV per atom above another structure of this formula, one from our own calculations in space group R-3m."]}, "run_times": {"this_property": ["r²SCAN single point, 2 runs (3 atoms): 5 s (196 k-points) and 8 s (847 k-points) on 4 vCPUs (Intel Xeon).", "r²SCAN single point with band energies, 3 runs (3 atoms, 196 k-points): from 5 s (bands at 46 k-points) to 6 s (bands at 133 k-points) on 4 vCPUs (Intel Xeon), summing to 16 s.", "r²SCAN+SOC single point with band energies (3 atoms, 196 k-points, with a search for the band edges over many further k-points): 12 s on 4 vCPUs (Intel Xeon).", "Together these used 2.7 vCPU-minutes."]}}